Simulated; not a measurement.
{"formula": "TlGeAsTe3", "space_group": "P2_1/m", "property": "orbital make-up of the electronic states", "method": {"name": "r²SCAN+rVV10, with Löwdin's projections of the states", "program": "our DFT code", "known_error": "In our tests on 61 crystals, our DFT code and VASP agreed within 0.05 eV on a centre and 1 point on a share nine times in ten, but another choice of orbitals often changes a share by 10 to 60% of itself, and typically moves a centre by 0.1 eV, or by 0.3 for an early metal's d and 0.7 for a metal's p."}, "notes": ["Our DFT code projects the states on free atoms' orbitals, made orthogonal by Löwdin's method, and our own script averages over energy, so counts and shares are approximate.", "A shell's centre is the mean energy of the middle 80% of its filled states, over all its element's atoms, and its marks are the means around their 10% and 90% points. Its count includes its share of the bonds, so a formally empty shell has one too.", "Energies are from the valence-band top, and states are counted down to −17 eV. A shell may have gaps between its marks, so its centre is a mean and needn't be a level. Weight in a distant band can pull a mark far out, and the centre too.", "The shares of the highest filled and the lowest empty state are means over any states that are degenerate with them. Those within 0.3 eV can differ, since a flatter band nearby can outweigh that state.", "The rest of the states lies in shells that aren't named, such as most elements' outer s, or in no orbital, as between the atoms.", "These states are calculated without spin–orbit coupling, which would split Te 5p and Tl 6p, and could mix or swap the make-up of the band edges.", "The remaining notes are on the crystal's structure and ground state.", "The ground state's two gaps alone don't show whether spin–orbit coupling has inverted the bands.", "With spin–orbit coupling a gap in r²SCAN+rVV10 is usually too narrow, unless the bands are inverted, so it needn't be nearer the real one than the gap without."], "caution": "The crystal's structure or ground state is in some doubt; see the notes after the results.", "structure": {"cell": {"a": 9.472, "b": 4.095, "c": 9.575, "beta": 104.25}, "sites": [["Tl", "2e", 0.1652, 0.25, 0.2164], ["Ge", "2e", 0.1147, 0.25, 0.5398], ["As", "2e", 0.6383, 0.25, 0.1483], ["Te", "2e", 0.1385, 0.25, 0.8304], ["Te", "2e", 0.5721, 0.25, 0.8521], ["Te", "2e", 0.6894, 0.25, 0.4701]], "relaxed_in": "r²SCAN+rVV10", "starting_structure": "a calculated one from the Alexandria database"}, "values": {"filled_shells": {"Tl 6s": {"electrons_per_atom": 1.9, "centre_eV": -5.51, "lower_mark_eV": -7.1, "upper_mark_eV": -1.9}, "Tl 6p": {"electrons_per_atom": 1.2, "centre_eV": -4.49, "lower_mark_eV": null, "upper_mark_eV": -1.3}, "Ge 4s": {"electrons_per_atom": 1.7, "centre_eV": -7.76, "lower_mark_eV": -11.9, "upper_mark_eV": -1.6}, "Ge 4p": {"electrons_per_atom": 2.3, "centre_eV": -3.84, "lower_mark_eV": -10.5, "upper_mark_eV": -1.3}, "As 4s": {"electrons_per_atom": 1.9, "centre_eV": -10.72, "lower_mark_eV": -13.9, "upper_mark_eV": -2.6}, "As 4p": {"electrons_per_atom": 3.0, "centre_eV": -4.43, "lower_mark_eV": -9.8, "upper_mark_eV": -2.3}, "Te 5s": {"electrons_per_atom": 1.8, "centre_eV": -11.16, "lower_mark_eV": -13.0, "upper_mark_eV": -6.8}, "Te 5p": {"electrons_per_atom": 4.1, "centre_eV": -2.72, "lower_mark_eV": -6.4, "upper_mark_eV": -0.9}}, "shares_within_0.3_eV_of_the_valence_band_top_percent": {"Te 5p": 62, "Ge 4s": 18, "Ge 4p": 10, "Tl 6p": 3, "As 4p": 2, "As 4s": 1, "Tl 6s": 1, "Te 5s": 1, "the rest": 3}, "shares_within_0.3_eV_of_the_conduction_band_bottom_percent": {"Tl 6p": 38, "As 4p": 21, "Te 5p": 16, "Ge 4p": 13, "Te 5s": 4, "Ge 4s": 4, "the rest": 3}, "shares_of_the_highest_filled_state_percent": {"Te 5p": 56, "Ge 4s": 17, "Ge 4p": 13, "Tl 6p": 4, "As 4p": 3, "Te 5s": 2, "Tl 6s": 1, "the rest": 4}, "shares_of_the_lowest_empty_state_percent": {"Tl 6p": 42, "As 4p": 25, "Te 5p": 15, "Ge 4p": 10, "Ge 4s": 4, "Te 5s": 1, "the rest": 3}}, "ground_state": {"method": "r²SCAN+rVV10", "program": "our DFT code", "energy_above_hull_meV_per_atom": 38, "magnetic_order": "none"}, "notes_on_the_results": {"notes": ["Part of Tl 6p lies far down, among the s bands, which pull its lower mark down to −11.9 eV, so that isn't given as a value.", "The remaining notes are on the crystal's structure and ground state.", "In r²SCAN+rVV10, a gap as narrow as this crystal's is often half the real one, or less."]}, "run_times": {"this_property": ["Our DFT code, r²SCAN+rVV10 single point with density of states (12 atoms, 112 k-points, 504-point k-mesh for the density of states): 49 s on 16 vCPUs (Intel Xeon)."]}}